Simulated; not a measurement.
{"formula": "NH4La(SO4)2", "space_group": "P2_1/m", "property": "relaxed structure and formation energy", "method": {"name": "r²SCAN", "program": "dft", "known_error": "On oxides and halides in our tests, it missed measured formation enthalpies by 0.07 eV per atom and volumes by 1% on average. Its competing phases and elements may have used any of our builds. Put on one zero, their energies agreed within 0.13 meV per atom in nine of ten, but about one magnetic run in fifty ended in another state."}, "notes": ["The hull is built from a list of measured and predicted phases of these elements, in the same method. Most of those were relaxed by a learned potential and then loosely by DFT, which in a few left the potential's cell as it was.", "The formation energy leaves out zero-point energy, which matters with so much hydrogen, and in our tests those of compounds rich in N–H bonds lay 0.06 to 0.19 eV per atom below their measured enthalpies.", "A label such as H1 counts that element's sites, in the structure's order.", "Our list of phases has no other structure of this formula, so none was compared.", "The gap in r²SCAN is typically 20 to 30% too narrow, by our tests."], "caution": "Some of these results are doubtful; see the notes after them.", "structure": {"cell": {"a": 7.118, "b": 5.442, "c": 9.283, "beta": 98.46}, "sites": [["N", "2e", 0.1899, 0.25, 0.2043], ["H", "2e", 0.182, 0.25, 0.3134], ["H", "2e", 0.3306, 0.25, 0.1886], ["H", "4f", 0.1221, 0.0982, 0.1571], ["La", "2e", 0.2992, 0.25, 0.726], ["S", "2e", 0.6943, 0.25, 0.0702], ["S", "2e", 0.7768, 0.25, 0.5675], ["O", "2e", 0.566, 0.25, 0.9316], ["O", "2e", 0.5866, 0.25, 0.1972], ["O", "2e", 0.5962, 0.25, 0.6276], ["O", "2e", 0.9364, 0.25, 0.6894], ["O", "4f", 0.1852, 0.5268, 0.9178], ["O", "4f", 0.2127, 0.5267, 0.521]], "relaxed_in": "r²SCAN", "before_relaxation": {"source": "a calculated one from the Materials Project", "space_group": "P2_1/m", "cell": {"a": 7.17, "b": 5.55, "c": 9.355, "beta": 98.55}, "sites": [["N", "2e", 0.1846, 0.25, 0.1994], ["H", "2e", 0.1573, 0.25, 0.3042], ["H", "2e", 0.33, 0.25, 0.1974], ["H", "4f", 0.1238, 0.1004, 0.1465], ["La", "2e", 0.3022, 0.25, 0.7239], ["S", "2e", 0.6887, 0.25, 0.0732], ["S", "2e", 0.7761, 0.25, 0.5659], ["O", "2e", 0.5656, 0.25, 0.9325], ["O", "2e", 0.5775, 0.25, 0.1975], ["O", "2e", 0.5998, 0.25, 0.6315], ["O", "2e", 0.9405, 0.25, 0.6837], ["O", "4f", 0.1899, 0.5296, 0.9125], ["O", "4f", 0.2182, 0.5294, 0.5233]]}}, "values": {"formation_energy_eV_per_atom": -1.674, "energy_above_hull_meV_per_atom": 0, "cohesive_energy_eV_per_atom": 4.59, "band_gap_eV": 5.35, "gap_is_direct": true, "least_direct_gap_eV": 5.35, "density_g_per_cm3": 3.26, "volume_Å3_per_atom": 11.12, "magnetic_order": "none", "dimensions_of_bonding": 3, "is_polar": false, "nearest_neighbours_Å": {"N–H": 1.02, "S–O": 1.46, "La–O": 2.42}, "neighbours": {"N": "4 H (3 at 1.02 and 1 at 1.03 Å)", "H1": "1 N at 1.02 Å, facing 2 O at 2.43 Å (N–H···O 141°)", "H2": "1 N at 1.03 Å, facing 1 O at 1.81 Å (N–H···O 170°)", "H3": "1 N at 1.02 Å, facing 1 O at 2.23 Å (N–H···O 131°)", "La": "9 O (7 at 2.42 to 2.56 and 2 at 2.90 Å)", "S1 and S2": "4 O at 1.46 to 1.50 Å", "O1, O3, O4, O5 and O6": "1 S at 1.46 to 1.48 Å and 1 La at 2.42 to 2.56 Å", "O2": "1 S at 1.50 Å and 2 La at 2.90 Å"}, "lowest_mixture_of_other_formulas": [{"formula": "La2(SO4)3", "space_group": "C2/c", "share_of_atoms": 0.531, "formation_energy_eV_per_atom": -2.341, "structure_is_by_analogy": true}, {"formula": "(NH4)2SO4", "space_group": "Pna2_1", "share_of_atoms": 0.469, "formation_energy_eV_per_atom": -0.886, "structure_is_from": "the Materials Project"}], "energy_above_that_mixture_meV_per_atom": -15}, "notes_on_the_results": {"notes": ["DFT reaches this structure both by itself and after a learned potential has taken the relaxation's first steps. Its relaxation looked for no distortion of lower symmetry, except any that an order of spins or orbitals brings. A separate calculation of its harmonic phonons, in the same method, gave an imaginary mode. That may mean that the crystal would distort at 0 K. These values are for the structure as given.", "Through its 9 O, La shares edges with 2 S, and corners with 2 La and 5 S. Through its 4 O, S1 shares edges with 2 La, and a corner with 1 La. Through its 4 O, S2 shares corners with 4 La. That count leaves out N.", "The formation energy is relative to N₂ molecules, H₂ molecules, double hcp La, orthorhombic S₈ and O₂ molecules.", "The relaxed crystal is itself among the listed phases, one from the Materials Project, and the Materials Project or the COD lists a sample in its space group.", "No moments survive from a start with parallel spins.", "The band gap is direct, at the zone-boundary point k = (0.5, 0, 0). The conduction bands are as low at the zone-boundary point k = (0.5, 0, −0.5), to within 0.01 eV. Here k is in the reciprocal axes of the conventional cell."]}, "run_times": {"relaxation_and_ground_state": ["The learned potential PET-MAD, first guess at the structure, which DFT may not use (32 atoms): 16 s on 4 vCPUs (AMD EPYC).", "r²SCAN single point, 2 runs (32 atoms, spin-polarised): 12 s (32 k-points) and 12 s (24 k-points) on 16 vCPUs (AMD EPYC).", "r²SCAN relaxation, 4 runs (32 atoms): from 9 s (18 k-points, 6 steps) to 24 s (32 k-points, 9 steps) on 16 vCPUs (AMD EPYC), summing to 57 s.", "r²SCAN single point with band energies, 3 runs (32 atoms, 36 k-points): from 6 s (bands at 10 k-points) to 16 s (bands at 85 k-points) on 16 vCPUs (AMD EPYC), summing to 32 s.", "Together these used 31 vCPU-minutes."]}}